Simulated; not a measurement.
{"formula": "LiInS2", "space_group": "Pna2_1", "property": "band gap under pressure", "method": {"name": "r²SCAN, from cells of slightly less and more volume with the shape and atoms relaxed, at 0 K", "program": "dft", "known_error": "In our tests of r²SCAN on nine mostly stiff crystals without moments, the gap's dE/d ln V was on average 1.0 eV from the measured one and its dE/dP 7 meV per GPa, though a soft crystal's error per GPa can be many times that."}, "notes": ["The remaining notes are on the crystal's structure and ground state.", "The gap in r²SCAN is typically 20 to 30% too narrow, by our tests."], "values": {"gap_slope_with_pressure_meV_per_GPa": 54.8, "gap_slope_with_log_volume_eV": -2.18, "least_direct_gap_slope_with_log_volume_eV": -2.18, "hydrostatic_bulk_modulus_GPa": 39.7}, "structure": {"cell": {"a": 6.934, "b": 8.095, "c": 6.527}, "sites": [["Li", "4a", 0.0852, 0.1242, 0], ["In", "4a", 0.0812, 0.6256, 0.0019], ["S", "4a", 0.081, 0.6279, 0.3818], ["S", "4a", 0.083, 0.1231, 0.3751]], "relaxed_in": "r²SCAN", "starting_structure": "a measured one from the Crystallography Open Database"}, "ground_state": {"method": "r²SCAN", "program": "dft", "energy_above_hull_meV_per_atom": 0, "band_gap_eV": 2.76, "magnetic_order": "none"}, "notes_on_the_results": {"notes": ["With 2% less and more volume (steps of 0.02 in ln V), and the shape and atoms relaxed, the pressure changes by +0.83 and −0.76 GPa, which is a bulk modulus of 39.7 GPa. Each 1% of volume changes a by 0.29%, b by 0.40% and c by 0.31%.", "The r²SCAN gap changes by +44 meV when squeezed and by −43 meV when stretched, so dE/d ln V is −2.18 eV and dE/dP is 54.8 meV per GPa.", "The gap stays direct, so the least direct gap has nearly the same slope."]}, "run_times": {"this_property": ["r²SCAN relaxation in a fixed cell, 8 runs (16 atoms, 120 k-points): from 11 s (2 steps) to 27 s (4 steps) on 16 vCPUs (AMD EPYC), summing to 2.4 min.", "r²SCAN single point with band energies, 3 runs (16 atoms, 36 k-points, bands at 46 k-points): 9 to 11 s each on 16 vCPUs (AMD EPYC), summing to 30 s.", "Together these used 46 vCPU-minutes."]}}